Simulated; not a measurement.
{"formula": "EuMoON2", "space_group": "P1", "property": "Bader charges", "method": {"name": "r²SCAN, with Bader's analysis of the density", "program": "our DFT code", "known_error": "In our tests on over 100 crystals, our DFT code's and VASP's mean charges of an element differed by 0.01 e in the median, and by about 0.3 e at most, in perchlorates, where our DFT code's match a calculation with all the electrons."}, "notes": ["Sites are numbered by element in the order of the structure's list, and are given only where an element's atoms differ by 0.05 e or more.", "A Bader charge is not an oxidation state: in a salt it's usually smaller, and in an alloy it also counts how the atoms share the space.", "Our own script averages the atoms' charges, and gives any maximum of the density on a bond between two like atoms of a non-metal or metalloid to those atoms.", "Electrons between the atoms, as in an electride, count as an atom's unless the density has a maximum there.", "The remaining notes are on the crystal's structure and ground state.", "r²SCAN puts Eu's filled 4f levels too high, which narrows the gap of a compound of divalent Eu or closes it, and its volume can be 5% too small.", "r²SCAN can choose the wrong magnetic order in a metal."], "caution": "The crystal's structure or ground state is in some doubt; see the notes after the results.", "values": {"mean_charges_e": {"Eu": 1.75, "Mo": 2.33, "O": -1.3, "N": -1.39}, "charges_of_unlike_sites_e": {"Mo1": 2.34, "Mo2": 2.28, "Mo3": 2.31, "Mo4": 2.4, "O1": -1.31, "O2": -1.32, "O3": -1.28, "O4": -1.27, "N1": -1.45, "N2": -1.41, "N3": -1.39, "N4": -1.34, "N5": -1.3, "N6": -1.4, "N7": -1.43, "N8": -1.42}, "mean_basin_volumes_Å3": {"Eu": 16.1, "Mo": 9.6, "O": 11.9, "N": 12.5}}, "structure": {"cell": {"a": 5.584, "b": 5.607, "c": 9.704, "alpha": 73.79, "beta": 73.92, "gamma": 60.57}, "sites": [["Eu", "1a", 0, 0, 0], ["Eu", "1a", 0.2624, 0.2259, 0.257], ["Eu", "1a", 0.4945, 0.5103, 0.5065], ["Eu", "1a", 0.7488, 0.7642, 0.735], ["Mo", "1a", 0.1054, 0.1531, 0.6325], ["Mo", "1a", 0.3638, 0.3853, 0.8728], ["Mo", "1a", 0.6483, 0.6189, 0.1145], ["Mo", "1a", 0.9011, 0.8449, 0.3612], ["O", "1a", 0.0356, 0.9098, 0.5312], ["O", "1a", 0.513, -0.0675, 0.5248], ["O", "1a", 0.5398, 0.3785, 0.0432], ["O", "1a", 0.7364, 0.2491, 0.308], ["N", "1a", 0.0314, 0.4171, 0.0296], ["N", "1a", 0.2382, 0.2817, 0.7411], ["N", "1a", 0.2419, 0.7563, 0.2473], ["N", "1a", 0.26, 0.7397, 0.7915], ["N", "1a", 0.5323, 0.9161, 0.9804], ["N", "1a", 0.7393, 0.7817, 0.2405], ["N", "1a", 0.7555, 0.2419, 0.7533], ["N", "1a", 1.0132, 0.4573, 0.484]], "relaxed_in": "r²SCAN", "starting_structure": "a calculated one from the Open Quantum Materials Database"}, "ground_state": {"method": "r²SCAN", "program": "our DFT code", "energy_above_hull_meV_per_atom": 0, "magnetic_order": "ferromagnetic", "kind_of_order_is_decided_in_this_method": false}, "notes_on_the_results": {"notes": ["The remaining notes are on the crystal's structure and ground state.", "The crystal's relaxation moved far from the starting structure.", "The magnetic order is undecided, since the lowest states are too close to rank with confidence."]}, "run_times": {"this_property": ["Our DFT code, r²SCAN single point with Bader charges (20 atoms, 432 k-points, spin-polarised): 19 min on 16 vCPUs (Intel Xeon)."]}}